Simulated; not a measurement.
{"formula": "K3Fe2Cl9", "space_group": "P-3m1", "property": "magnetocrystalline anisotropy and orbital moments", "method": {"name": "r²SCAN with spin–orbit coupling, in the projected form, by second variation", "program": "dft", "known_error": "On insulators with first-row d³ or high-spin d⁵ ions in our tests, it missed the measured anisotropy by up to 0.35 meV per magnetic atom. On eight of those in the DFT code, second variation missed by up to 0.13 meV, which was half of that crystal's measured value, and gave the wrong sign for one with a tiny anisotropy. r²SCAN has no unique form for spins that can tilt. On 60 random magnets with small cells, in the DFT code but with older PAW data and coarser k-meshes, the spin–orbit part in its multicollinear form, which we trust less, differed from the projected form's by a median of 21%, and had the other sign for 6. In the projected form, second variation came within 10% of self-consistent runs for 56 of the 58 of those that had both."}, "notes": ["The anisotropy is for 0 K, and includes the dipolar energy. We haven't tested the orbital moments against measurements.", "An element's sites are numbered as they come in the structure.", "The remaining notes are on the crystal's structure and ground state.", "In our tests on five chlorides and bromides, the gap in r²SCAN with a U was up to 1.5 eV too narrow.", "r²SCAN+U+rVV10 can choose the wrong magnetic order, or give one to a crystal that really has none."], "caution": "Some of these results are doubtful; see the notes after them.", "values": {"anisotropy_constant_MJ_per_m3": 0.045, "anisotropy_energy_meV_per_magnetic_atom": 0.048, "easy_axis": "c", "direction_is_clear_of_the_known_error": false, "orbital_moments_μB": {"spins along c": {"Fe": 0.031, "Cl2": 0.004}, "spins along a": {"Fe": 0.029, "Cl2": 0.004}}}, "structure": {"cell": {"a": 6.837, "c": 8.457}, "sites": [["K", "1a", 0, 0, 0], ["K", "2d", "1/3", "2/3", 0.344], ["Fe", "2d", "1/3", "2/3", 0.8145], ["Cl", "3e", 0.5, 0, 0], ["Cl", "6i", 0.1689, 0.8311, 0.6748]], "relaxed_in": "r²SCAN+U+rVV10 (U = 2.5 eV on Fe)", "starting_structure": "a calculated one from the Alexandria database"}, "ground_state": {"method": "r²SCAN+U+rVV10", "program": "dft", "energy_above_hull_meV_per_atom": 2, "magnetic_order": "antiferromagnetic"}, "notes_on_the_results": {"notes": ["In the calculated order, spins are opposed in all of the Fe–Fe pairs at 5.04 Å and in all at 6.62 Å. The real crystal's pattern can be another.", "Spin–orbit coupling is added to the collinear state by second variation. In r²SCAN the spin moments within atomic spheres are Fe ±3.87, Cl2 ±0.15 μB. This calculation leaves out the U, so its moments and gap differ from the ground state's. Without spin–orbit coupling, and on a rough k-mesh, the gap is about 1.6 eV.", "The easy axis comes out as c. Spins at right angles to it, along a, cost 0.048 meV per magnetic atom more, so K = 0.045 MJ/m³. K is less than semilocal functionals usually miss by in an insulator, so which direction is easier isn't settled.", "In meV per magnetic atom, the energy along a less that along c is made of +0.069 from spin–orbit coupling in second variation and −0.021 from the dipolar fields between the atoms (without a sample's shape). Half the change in each element's spin–orbit energy is K +0.000, Fe +0.035, Cl +0.034. That splits what two elements cause together equally between them, and would add up to the first part if second order were exact.", "Orbital moments are means over a site's atoms, projected on orthogonalised (Löwdin) atomic orbitals, in second variation, and positive where parallel to the atom's spin.", "The dipolar part is summed over the spin density of the run without spin–orbit coupling. It leaves out each atom's field on itself, taking an atom to be all the points that lie nearest to it.", "In its projected form, r²SCAN sees the spin density only along the direction that is being tested, so a tilt of the spins away from that direction has no exchange field.", "The finest k-mesh has 288 points, with a smearing of 0.05 eV. The directions are compared by their free energies at that smearing. The PAW data and the cutoff, of 561 eV, are the defaults of the DFT code."]}, "run_times": {"this_property": ["r²SCAN single point (14 atoms, 36 k-points, spin-polarised): 23 s on 4 vCPUs (Intel Xeon).", "NumPy and SciPy, dipolar sum over the spin density: 18 s on 4 vCPUs (Intel Xeon).", "r²SCAN single point with force-theorem magnetic anisotropy, continued from the converged state, 2 runs (14 atoms, 36 k-points, spin-polarised): 62 s and 2.5 min (288-point k-mesh for the non-self-consistent bands) on 4 vCPUs (Intel Xeon).", "Together these used 17 vCPU-minutes."]}}